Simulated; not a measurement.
{"formula": "C13H13FO4S", "space_group": "P-1", "property": "effective masses", "method": {"name": "r²SCAN+rVV10 without spin–orbit coupling or phonons, as the bare bands' conductivity masses, averaged over each edge's carriers at 300 K", "program": "The DFT code and BoltzTraP2 26.3.1"}, "notes": ["A carrier's mass is the harmonic mean over directions.", "The distance to the next band is the least at one k-point, among the states within 0.1 eV of the edge.", "A density-of-states mass gives the effective density of states at 300 K, and can lie under the conductivity mass where a band isn't parabolic.", "Values are capped at 50 mₑ. A heavier mass is only rough, and the interpolation's noise can make it far too light.", "Coordinates of k are in the reciprocal axes of the conventional cell.", "The remaining notes are on the crystal's structure and ground state.", "In a crystal of molecules, the gap in r²SCAN+rVV10 was typically 35 to 45% narrower than by G₀W₀ in our tests."], "structure": {"cell": {"a": 7.678, "b": 8.893, "c": 10.402, "alpha": 73.21, "beta": 78.62, "gamma": 66.27}, "sites": [["C", "2i", -0.003, 0.3764, 0.2874], ["C", "2i", 0.0223, 0.2315, 0.9551], ["C", "2i", 0.0242, 0.2113, 0.5221], ["C", "2i", 0.0545, 0.7315, 0.6009], ["C", "2i", 0.1359, 0.4321, 0.3035], ["C", "2i", 0.1619, 0.2671, 0.5381], ["C", "2i", 0.2126, 0.377, 0.4278], ["C", "2i", 0.2307, 0.5419, 0.2202], ["C", "2i", 0.3528, 0.546, 0.297], ["C", "2i", 0.3984, 0.8237, 0.2233], ["C", "2i", 0.4124, 0.874, 0.7603], ["C", "2i", 0.4668, 0.0746, 0.1764], ["C", "2i", 0.4887, 0.6333, 0.2669], ["H", "2i", 0.0247, 0.8738, 0.3959], ["H", "2i", 0.0467, 0.1608, 0.0589], ["H", "2i", 0.0508, 0.1451, 0.891], ["H", "2i", 0.0678, 0.5866, 0.8061], ["H", "2i", 0.1091, 0.3095, 0.9204], ["H", "2i", 0.2255, 0.2273, 0.6321], ["H", "2i", 0.2602, 0.9359, 0.788], ["H", "2i", 0.3151, 0.1314, 0.2068], ["H", "2i", 0.4377, 0.9048, 0.6506], ["H", "2i", 0.4082, 0.4076, 0.8178], ["H", "2i", 0.4884, 0.1062, 0.0663], ["H", "2i", 0.4306, 0.4024, 0.6467], ["H", "2i", 0.4478, 0.7381, 0.795], ["O", "2i", 0.2373, 0.9038, 0.1909], ["O", "2i", 0.2521, 0.4987, 0.9785], ["O", "2i", 0.3436, 0.4476, 0.4237], ["O", "2i", 0.4741, 0.1086, 0.7789], ["S", "2i", 0.2267, 0.6352, 0.0468], ["F", "2i", 0.1924, 0.7849, 0.6107]], "relaxed_in": "r²SCAN+rVV10", "starting_structure": "a measured one from the Crystallography Open Database"}, "values": {"electron_mass_mₑ": 5.8, "electron_masses_by_direction_mₑ": {"at 18° from [10−1]": 3.4, "along [101]": 5.2, "normal to the ac plane": 34}, "electron_density_of_states_mass_mₑ": 5.0, "effective_density_of_conduction_states_at_300_K_per_cm3": 2.8e+20, "conduction_bottom_at": "zone-boundary point k = (0, 0.5, 0.5)", "distance_to_the_next_conduction_band_eV": 0.15, "hole_mass_mₑ": 7.4, "hole_masses_by_direction_mₑ": {"at 4° from a": 3.1, "at 8° from c": 14, "normal to the ac plane": "over 50"}, "hole_density_of_states_mass_mₑ": 6.5, "effective_density_of_valence_states_at_300_K_per_cm3": 4.1e+20, "valence_top_at": "zone-boundary point k = (0.5, 0.5, 0)", "distance_to_the_next_valence_band_eV": 0.14}, "ground_state": {"method": "r²SCAN+rVV10", "program": "dft", "energy_above_hull_meV_per_atom": 243, "magnetic_order": "none"}, "notes_on_the_results": {"notes": ["Holes, whose edge lies at the zone-boundary point k = (0.5, 0.5, 0): 3.08 mₑ at 4° from a, 14.1 at 8° from c and 130 normal to the ac plane, with a harmonic mean of 7.44. Their density-of-states mass, with all bands and valleys, is 6.46 mₑ. At the edge's own wavevector, the next band lies 0.28 eV lower. Among the states within 0.1 eV of the edge, that vertical distance falls to about 0.14 eV.", "The remaining notes are on the crystal's structure and ground state.", "Its volume ends 6% smaller than in the measured structure from which it began. The calculation leaves out thermal and zero-point expansion."], "on_the_method": {"known_error": "We have no test on crystals of molecules or on bands as narrow as its electrons' and holes', whose masses depend strongly on the functional, and whose real carriers often hop as small polarons."}}, "run_times": {"this_property": ["r²SCAN+rVV10 single point with band energies, 5 runs (64 atoms, 18 k-points): from 6 s (bands at 7 k-points) to 2.3 min (bands at 320 k-points) on 16 vCPUs, summing to 3.8 min.", "BoltzTraP2, band interpolation and Boltzmann transport (64 atoms, 6 bands, 312 irreducible k-points): 4 s on 4 vCPUs (Intel Xeon).", "Together these used 61 vCPU-minutes."]}}